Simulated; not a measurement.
{"formula": "La2TiPt4Si3", "space_group": "P-4m2", "property": "plasma frequency and Fermi velocity", "method": {"name": "r²SCAN", "program": "The DFT code and BoltzTraP2 26.3.1", "known_error": "In our tests on 28 metals, its plasma frequencies missed the measured ones by 13% in the median and were mostly too high, most of all in the magnets Fe and FeSn, at 1.7 and 2.6 times the measured."}, "notes": ["BoltzTraP2 interpolated the bands from 680 irreducible k-points. The sums over the Fermi surface are at 300 K, without spin–orbit coupling. The plasma frequency is Drude's, unscreened. All electrons are taken to have one mean free path λ, which isn't calculated. Correlations that make electrons heavier are left out."], "structure": {"cell": {"a": 4.319, "c": 10.025}, "sites": [["La", "2g", 0, 0.5, 0.2517], ["Ti", "1a", 0, 0, 0], ["Pt", "1c", 0.5, 0.5, 0.5], ["Pt", "1d", 0, 0, 0.5], ["Pt", "2g", 0, 0.5, 0.8665], ["Si", "1b", 0.5, 0.5, 0], ["Si", "2g", 0, 0.5, 0.6254]], "relaxed_in": "r²SCAN", "starting_structure": "a calculated one from the Alexandria database"}, "values": {"plasma_frequency_eV": 3.3, "rms_fermi_velocity_1e5_m_per_s": 3.94, "resistivity_times_mean_free_path_1e-16_ohm_m2": 20.5, "lowest_plasma_frequency_eV": 1.86, "highest_plasma_frequency_eV": 3.81, "resistivity_times_mean_free_path_along_best_axis_1e-16_ohm_m2": 16.2, "resistivity_times_mean_free_path_along_worst_axis_1e-16_ohm_m2": 43.5}, "ground_state": {"method": "r²SCAN", "program": "dft", "energy_above_hull_meV_per_atom": 28, "magnetic_order": "none"}, "notes_on_the_results": {"notes": ["The plasma frequency is 3.81 eV in the ab plane and 1.86 along c, with a root mean square of 3.30. On their own k-mesh, these sums have 0.50 states per eV and atom at the Fermi level.", "The resistivity times λ is 16.2 × 10⁻¹⁶ Ω m² in the ab plane and 43.5 along c, with a harmonic mean of 20.5."]}, "run_times": {"this_property": ["r²SCAN single point with band energies (10 atoms, 256 k-points, bands at 50 k-points): 37 s on 4 vCPUs (AMD EPYC).", "r²SCAN single point with band energies, 6 runs (10 atoms, 256 k-points): from 14 s (bands at 126 k-points) to 38 s (bands at 320 k-points) on 16 vCPUs (AMD EPYC), summing to 2.4 min.", "BoltzTraP2, band interpolation and Boltzmann transport, 4 runs (10 atoms, 7 bands): from 5 s (50 irreducible k-points) to 10 s (680 irreducible k-points) on 4 vCPUs (Intel Xeon), summing to 26 s.", "Together these used 43 vCPU-minutes."]}}